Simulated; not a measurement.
{"material": "amorphous Al₄₆La₃₀Hf₂₄ oxynitride with 30% N", "family": "amorphous high-κ oxides", "design": {"base": "Al", "second": "Hf", "second_percent": 24, "third": "La", "third_percent": 30, "fourth": null, "fourth_percent": 0, "nitrogen": 30}, "nominal_atomic_percent": {"Al": 19.1, "Hf": 9.96, "La": 12.45, "N": 17.55, "O": 40.94}, "method": "The learned potential PET-MAD-S 1.6 cooled 6 melts of about 100 atoms (starting temperature 4000 to 4500 K) at 87 to 99 K/ps, with its pressure corrected to DFT's, to 45% of their starting temperature, and then to 300 K in a few ps. r²SCAN+rVV10 then relaxed each glass's atoms and volume at 0 K. Springs kept the hot anions from pairing. So fast a quench leaves more disorder than a real glass has, and the composition may really crystallise or unmix. VASP then calculated the cells in r²SCAN+rVV10 at one k-point, without spin. A cell counts as relaxed if no force is over 0.15 eV/Å. A learned potential proposes how the ions follow a strain or a field, and directions in which it slides are pinned. That can leave one cell's modulus a fifth too high. The moduli are Voigt's averages, an upper bound. Neighbours are counted within 1.32 times the cation's usual distance to its three nearest anions, and their means are over the cations. The mean bond length averages each kind of bond's median. The formation energy is from the elements' crystals and molecules, whose runs had their own cutoff and k-meshes, with no correction. The electrons' responses are plain r²SCAN's. The spectrum is of independent electrons on a finer mesh, with the empty bands raised by HSE06's shift. Tauc's line is fitted where α is 30,000 to 200,000 per cm, and no gap is given where it ends well below the cells' lowest transitions. The index is at 633 nm, from ε∞ in a finite field, with that spectrum's dispersion.", "check_against_measurements": {"summary": "Against measurements on dense films and bulk glasses of oxides and oxynitrides, this method's mean error, and its root-mean-square error in a change, were: density 1% low and 5% (45 cases); Young's modulus 18% low and 21% (29 cases); index 1% high and 3% (34 cases); dielectric constant κ 3% low and 37% (76 cases); Tauc gap 13% low and 23% (31 cases, and 1 with no value). Over amorphous materials of all sorts, they were 1% high and 2% for 50 bond lengths, and 1% high and 13% for 53 coordination numbers. No formation energy or thermal conductivity was compared.", "properties": {"density": {"bar": "met", "least_change_taken_as_resolved": "12%"}, "Young's modulus": {"bar": "missed, with an error in a change of 21% (23% among films), against a bar of 11% and 64% for predicting no change", "least_change_taken_as_resolved": "26%"}, "refractive index": {"bar": "missed, with an error in a change of 4.1% among films, against a bar of 3.5% and 19% for predicting no change", "least_change_taken_as_resolved": "7%"}, "dielectric constant κ": {"bar": "missed, with an error in a change of 37% (45% among films), against a bar of 15% and 90% for predicting no change", "least_change_taken_as_resolved": "57%"}, "Tauc gap": {"bar": "missed, with an error in a change of 23%, against a bar of 9% and 39% for predicting no change", "least_change_taken_as_resolved": "26%"}, "mean bond length": {"bar": "missed, with an error in a change of 2.7% among films, against a bar of 2% and 22% for predicting no change", "least_change_taken_as_resolved": "4%"}, "mean coordination number": {"bar": "missed, with an error in a change of 13% (15% among films), against a bar of 10% and 69% for predicting no change", "least_change_taken_as_resolved": "17%"}}}, "known_limit": "In the comparison with measurements, five of nine films with much La or Zr had a calculated κ of 1.6 to 1.8 times the measured one, though two of LaLuO₃ had a third too little. So a rise in κ that comes from adding either may not be real.", "density_g_per_cm3": {"mean": 5.961, "standard_error": 0.05, "cells": 6}, "youngs_modulus_gpa": {"mean": 119.854, "standard_error": 2.004, "cells": 6}, "refractive_index": {"mean": 2.088, "standard_error": 0.012, "cells": 4}, "static_dielectric_constant": {"mean": 18.625, "standard_error": 0.949, "cells": 4}, "tauc_gap_ev": {"mean": 3.89, "standard_error": 0.056, "cells": 4}, "mean_coordination": {"mean": 5.28, "standard_error": 0.05, "cells": 6}, "mean_bond_length_angstrom": {"mean": 2.17, "standard_error": 0.009, "cells": 6}, "formation_energy_ev_per_atom": {"mean": -2.872, "standard_error": 0.01, "cells": 6}, "reuss_lower_bound_on_youngs_modulus_gpa": 112.108, "neighbours": {"Al": {"N": {"number": 1.435, "median_distance_angstrom": 1.856}, "O": {"number": 2.687, "median_distance_angstrom": 1.795}}, "Hf": {"N": {"number": 2.3, "median_distance_angstrom": 2.126}, "O": {"number": 3.333, "median_distance_angstrom": 2.108}}, "La": {"N": {"number": 1.72, "median_distance_angstrom": 2.595}, "O": {"number": 5.053, "median_distance_angstrom": 2.518}}, "N": {"Al": {"number": 1.557, "median_distance_angstrom": 1.856}, "Hf": {"number": 1.302, "median_distance_angstrom": 2.126}, "La": {"number": 1.217, "median_distance_angstrom": 2.595}}, "O": {"Al": {"number": 1.256, "median_distance_angstrom": 1.795}, "Hf": {"number": 0.813, "median_distance_angstrom": 2.108}, "La": {"number": 1.541, "median_distance_angstrom": 2.518}}}, "spectrum": {"note": "Near and below the gap it includes the defect states that so fast a quench leaves.", "photon_energy_ev": [2.9, 3.4, 3.9, 4.4, 4.9, 5.4, 5.9, 6.4, 6.9], "epsilon_2": [0.0, 0.0, 0.047, 0.282, 0.985, 1.812, 2.587, 3.226, 3.74]}, "notes_on_the_results": {"remarks": ["HSE06's highest filled and lowest empty levels at Γ, which may be a defect's, lie 3.86, 3.65, 3.75, 4.08 eV apart in the cells. It puts the six levels on each side of the gap 0.91 eV further apart, on average, than r²SCAN does.", "Tauc's line is fitted to the cells' mean r²SCAN spectrum of independent electrons, raised by that much, where α is 30,000 to 200,000 cm⁻¹. α first reaches 10,000 cm⁻¹ at 4.25 eV and 100,000 cm⁻¹ at 4.95 eV.", "The cells' own indices are 2.054, 2.089, 2.110, 2.100, and those cells' mean density is 5.977 g/cm³."]}, "run_times": ["melt and quench on the learned potential PET-MAD-S 1.6 (with VASP's single points, to correct its pressure), 6 runs (99 to 101 atoms): 7,555 to 8,384 s each on 4 vCPUs (AMD EPYC).", "r²SCAN+rVV10 relaxation in VASP, 6 runs (99 to 101 atoms): 664 to 12,706 s each on 16 vCPUs (AMD EPYC).", "r²SCAN response to a field in VASP, 4 runs (99 to 101 atoms): 1,410 to 3,470 s each on 16 vCPUs (AMD EPYC, Intel Xeon).", "r²SCAN+rVV10 force constants in VASP, 4 runs (99 to 101 atoms): 741 to 1,244 s each on 16 vCPUs (AMD EPYC, Intel Xeon).", "r²SCAN+rVV10 elastic constants in VASP, 6 runs (99 to 101 atoms): 1,172 to 1,891 s each on 16 vCPUs (AMD EPYC, Intel Xeon).", "HSE06 levels in VASP, 4 runs (99 to 101 atoms): 174 to 537 s each on 16 vCPUs (AMD EPYC, Intel Xeon).", "r²SCAN optical spectrum in VASP, 4 runs (99 to 101 atoms): 620 to 1,309 s each on 16 vCPUs (AMD EPYC, Intel Xeon)."]}